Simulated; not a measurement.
{"formula": "SrMg5P4", "space_group": "P-3m1", "property": "surface energy and band edges", "of": {"face": "(1 0 -1 0)", "termination": "half a plane of SrMg, with Mg2P2 at 1.22 Å beneath it as cut"}, "method": {"name": "r²SCAN on a slab, with HSE06 for the band edges that are marked so", "program": "dft", "known_error": "In our tests on ten faces, ionisation energies were on average 0.4 eV off in HSE06 and 0.8 in r²SCAN, and up to 1.1 and 1.7 too low (MgO), and seven faces' affinities 0.3 and 0.4 eV off on average, and up to 0.9 and 1.2; the surface energy is untested."}, "notes": ["The cut leaves half of one plane on each side, and a face that ends in a whole plane can have very different values.", "The cut breaks 12.0 Mg–P (2.55 to 2.88 Å) and 5.2 Sr–P (3.12 Å) bonds per nm², for the two new faces together.", "The slab is bare and stoichiometric. A learned potential (PET-OMat) chose its cut and starting positions, from which r²SCAN relaxed it, with its middle held. A reconstruction may have been missed.", "The remaining notes are on the crystal's structure and ground state.", "The gap in r²SCAN is typically 20 to 30% too narrow, by our tests."], "structure": {"cell": {"a": 4.221, "c": 13.795}, "sites": [["Sr", "1a", 0, 0, 0], ["Mg", "1b", 0, 0, 0.5], ["Mg", "2d", "1/3", "2/3", 0.1974], ["Mg", "2d", "1/3", "2/3", 0.666], ["P", "2d", "1/3", "2/3", 0.3894], ["P", "2d", "1/3", "2/3", 0.8585]], "relaxed_in": "r²SCAN", "starting_structure": "a calculated one, made by putting other elements into a structure from the Materials Project or the Crystallography Open Database and relaxing it with the learned potential PET-OMat", "slab": {"atoms": 100, "thickness_A": 18.3, "surface_cell": {"a": 8.44, "b": 13.79, "gamma": 90.0}}}, "values": {"surface_energy_J_per_m2": 0.96, "ionisation_energy_eV": 3.33, "electron_affinity_eV": 1.72, "ionisation_energy_hse06_eV": 3.52, "electron_affinity_hse06_eV": 1.62, "gap_at_face_eV": 1.61, "tensile_surface_stress_averaged_over_directions_N_per_m": -0.8, "outer_atoms_move_out_from_slab_middle_A": {"Sr": -0.07, "Mg": -0.83}}, "ground_state": {"method": "r²SCAN", "program": "dft", "energy_above_hull_meV_per_atom": 25, "magnetic_order": "none"}, "notes_on_the_results": {"notes": ["Another cut of this face gives 0.89 J/m²."]}, "run_times": {"this_property": ["The learned potential PET-OMat, first guess at the structure, which DFT may not use (10 atoms): 7 s on 4 vCPUs (Intel Xeon).", "The learned potential PET-OMat, screening and relaxations of candidate slabs, 3 runs (at most 128 atoms): from 18 s (1 face) to 4.9 min (13 faces) on 16 vCPUs, summing to 5.9 min.", "r²SCAN relaxation in a fixed cell, 8 runs (cell with vacuum): from 16 s (20 atoms, 12 k-points, 4 steps) to 1.7 min (100 atoms, 4 k-points, 5 steps) on 16 vCPUs (Intel Xeon), summing to 6.4 min.", "r²SCAN single point, 8 runs (cell with vacuum): from 13 s (30 atoms, 10 k-points) to 1.8 min (100 atoms, 6 k-points) on 16 vCPUs (Intel Xeon), summing to 5.0 min.", "r²SCAN single point, 8 runs: from 15 s (10 atoms, 70 k-points) to 36 s (40 atoms, 3 k-points, cell with vacuum) on 4 vCPUs (Intel Xeon), summing to 2.9 min.", "r²SCAN single point with band energies, 4 runs (cell with vacuum): from 49 s (50 atoms, 10 k-points, bands at 21 k-points) to 2.9 min (100 atoms, 6 k-points, bands at 17 k-points) on 16 vCPUs (Intel Xeon), summing to 6.0 min.", "r²SCAN single point with band energies, 2 runs (10 atoms, bands at 1 k-point): 7 s (36 k-points) and 8 s (72 k-points) on 4 vCPUs (Intel Xeon).", "HSE06 single point (10 atoms, 72 k-points): 11 s on 16 vCPUs (AMD EPYC).", "HSE06 single point, 4 runs (cell with vacuum): from 24 s (20 atoms, 6 k-points) to 2.6 min (60 atoms, 2 k-points) on 16 vCPUs (Intel Xeon), summing to 4.9 min.", "Together these used 7.8 vCPU-hours.", "These runs were for 4 cuts of its faces together."]}}